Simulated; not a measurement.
{"formula": "HfPt2Ag", "space_group": "I4/mmm", "property": "Bader charges", "method": {"name": "r²SCAN, with Bader's analysis of the density", "program": "our DFT code", "known_error": "In our tests on over 100 crystals, our DFT code's and VASP's mean charges of an element differed by 0.01 e in the median, and by about 0.3 e at most, in perchlorates, where our DFT code's match a calculation with all the electrons."}, "notes": ["A Bader charge is not an oxidation state: in a salt it's usually smaller, and in an alloy it also counts how the atoms share the space.", "Our own script averages the atoms' charges, and gives any maximum of the density on a bond between two like atoms of a non-metal or metalloid to those atoms.", "Electrons between the atoms, as in an electride, count as an atom's unless the density has a maximum there.", "The values leave out spin–orbit coupling."], "values": {"mean_charges_e": {"Hf": 1.93, "Pt": -0.91, "Ag": -0.11}, "mean_basin_volumes_Å3": {"Hf": 12.1, "Pt": 19.4, "Ag": 15.3}}, "structure": {"cell": {"a": 4.1, "c": 7.885}, "sites": [["Hf", "2a", 0, 0, 0], ["Pt", "4d", 0, 0.5, 0.25], ["Ag", "2b", 0, 0, 0.5]], "relaxed_in": "r²SCAN", "starting_structure": "a calculated one from the Alexandria database"}, "ground_state": {"method": "r²SCAN", "program": "our DFT code", "energy_above_hull_meV_per_atom": 62, "magnetic_order": "none"}, "run_times": {"this_property": ["Our DFT code, r²SCAN single point with Bader charges (4 atoms, 3,456 k-points): 31 s on 4 vCPUs (Intel Xeon)."]}}